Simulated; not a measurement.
{"formula": "Cr3Si", "space_group": "R-3c", "property": "the elastic constants, and the bulk, shear and Young's moduli, in HSE06", "method": {"name": "small strains in HSE06, starting from the crystal as relaxed in HSE06", "program": "dft", "run_in": "HSE06", "as_run": ["The DFT code strained the relaxed crystal in HSE06. Its stresses aren't corrected for its coarse k-mesh, since r²SCAN may not hold this insulator's state."], "by_quantity": ["elastic constant C₁₁, elastic constant C₁₂, elastic constant C₁₃, elastic constant C₃₃, elastic constant C₄₄, elastic constant C₆₆: HSE06; in the listed cell's axes, as a mean over any domains of the calculated R-3c structure"], "in_general": "The crystal is relaxed in HSE06, with D3 dispersion if its ground state is in HSE06+D3 or has layers, chains or molecules, and strained slightly along each independent direction, in its magnetic order. Each cell's atoms are relaxed on a coarse k-mesh, and r²SCAN's change of stress on a fine one corrects for that, except in magnetic, correlated or nearly gapless insulators. The moduli are Hill's means at 0 K. The DFT code relaxes the crystal and each strained cell's atoms, and gives the stresses. Our own scripts combine them and fit the constants."}, "notes": ["The DFT code strained the relaxed crystal in HSE06. Its stresses aren't corrected for its coarse k-mesh, since r²SCAN may not hold this insulator's state."], "structure": {"cell": {"a": 6.929, "c": 8.405}, "sites": [["Cr", "18e", 0.2739, 0, 0.25], ["Si", "6b", 0, 0, 0]], "relaxed_in": "HSE06", "starting_structure": "a measured one from the Crystallography Open Database"}, "values": {"bulk_modulus_in_HSE06_in_GPa": 97, "shear_modulus_in_HSE06_in_GPa": 71, "Young's_modulus_in_HSE06_in_GPa": 171}, "notes_on_the_results": {"notes": ["Elastic constants in GPa (atoms relaxed under strains of about 1%, x along a and y in the plane of a and b): C₁₁ = 201, C₁₂ = 59.1, C₁₃ = 26.3, C₃₃ = 245, C₄₄ = 57.9, C₁₄ = −3.6.", "A polycrystal, by Hill's mean: bulk modulus 96.7 GPa, shear modulus 71.2 GPa, Young's modulus 171 GPa, Poisson's ratio 0.20."]}, "run_times": {"this_calculation": ["HSE06 relaxation in a fixed cell for the elastic constants, 5 runs (8 atoms, 108 k-points, spin-polarised): from 3.0 min (4 steps) to 16 min (5 steps) on 16 vCPUs (Intel Xeon), summing to 46 min."]}}